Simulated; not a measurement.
{"formula": "SrCu2GeS4", "space_group": "P3_221", "property": "lattice thermal conductivity", "of": {"temperature_K": 300}, "method": {"name": "the phonons' Boltzmann equation with three-phonon, four-phonon and isotope scattering, and wave-like tunnelling between branches, on forces from r²SCAN", "program": "Our DFT code, phono3py 4.13 and FourPhonon 1.3, with our own scripts for the force constants", "known_error": "In our test of r²SCAN near 300 K on 7 crystals with such strongly damped phonons, it was typically a factor of 1.4 from the measured value, and mostly too low."}, "notes": ["The conductivity is a mean over directions, for the perfect lattice as it is at 0 K, whether or not that survives to this temperature.", "The force constants were fitted to the forces in 58 randomly displaced supercells, with Born charges found by perturbation theory in our DFT code with r²SCAN.", "The strongest bonds set the cubic forces' share, which says little of a loosely held atom.", "The carriers' medians are weighted by the heat that each mode carries, and that of the free path needn't be the product of the other two. These medians follow whichever modes still carry the heat, so more scattering can raise them.", "Branches are counted from the lowest at each wavevector.", "The phonons' mesh has 243 wavevectors, and a listed mode's share of the heat is that of all its equivalent wavevectors together. The modes nearest Γ also stand for the longer waves that the mesh misses, so their shares, and those of the lowest frequencies, depend on the mesh.", "Tunnelling between branches is in the conductivity, and is left out of the shares of the heat and of the medians.", "The grains' walls are taken to scatter every phonon. The values by axis within one grain have the bulk crystal's tunnelling.", "An element's sites are numbered in the order in which the structure lists them.", "Wavevectors q are in the reciprocal axes of the conventional cell.", "The remaining notes are on the crystal's structure and ground state.", "r²SCAN puts Cu's and Ag's filled d levels too high, so such a compound's gap is typically 0.6 to 1.1 eV too narrow, and can close."], "caution": "Some of these results are doubtful; see the notes after them.", "values": {"conductivity_W_per_m_K": 1.7, "conductivity_by_axis_W_per_m_K": {"a": 1.8, "b": 1.8, "c": 1.7}, "isotopically_pure_conductivity_W_per_m_K": 1.7, "conductivity_in_100_nm_grains_W_per_m_K": 1.2, "conductivity_by_axis_within_one_100_nm_grain_W_per_m_K": {"a": 1.2, "b": 1.2, "c": 1.1}, "frequency_below_which_heat_is_carried_in_100_nm_grains_cm-1": {"50%": 42, "90%": 65}, "percent_of_heat_by_the_lowest_three_branches_in_100_nm_grains": 68, "lattice_thermal_diffusivity_mm2_per_s": 0.95, "isochoric_heat_capacity_MJ_per_m3_K": 1.83, "heat_carriers": {"median_free_path_nm": 51, "median_speed_km_per_s": 2.5, "median_lifetime_ps": 14, "percent_of_heat_capacity_that_carries_half_the_heat": 0.34}, "frequency_below_which_heat_is_carried_cm-1": {"50%": 37, "90%": 61}, "percent_of_heat_by_frequency_cm-1": {"0 to 20": 16, "20 to 30": 15, "30 to 40": 24, "40 to 50": 18, "50 to 60": 16, "60 to 70": 6, "70 to 80": 1, "over 80": 4}, "percent_of_heat_by_branch": {"1": 26, "2": 30, "3": 18, "4": 6, "5": 13, "6": 2, "7 to 72": 5}, "modes_that_carry_the_most_heat": [{"branch": 3, "at": "q = (1/9, 0, 0)", "equivalent_wavevectors": 6, "frequency_cm-1": 35, "speed_km_per_s": 4.8, "lifetime_ps": 22, "percent_of_heat": 11.5}, {"branch": 1, "at": "q = (1/9, 0, 0)", "equivalent_wavevectors": 6, "frequency_cm-1": 19, "speed_km_per_s": 2.7, "lifetime_ps": 41, "percent_of_heat": 6.8}, {"branch": 2, "at": "q = (1/9, 0, 0)", "equivalent_wavevectors": 6, "frequency_cm-1": 20, "speed_km_per_s": 2.7, "lifetime_ps": 38, "percent_of_heat": 6.5}, {"branch": 5, "at": "q = (0, 1/9, 1/3)", "equivalent_wavevectors": 6, "frequency_cm-1": 50, "speed_km_per_s": 4.5, "lifetime_ps": 13, "percent_of_heat": 5.9}, {"branch": 5, "at": "q = (1/9, 0, 1/3)", "equivalent_wavevectors": 6, "frequency_cm-1": 50, "speed_km_per_s": 4.5, "lifetime_ps": 12, "percent_of_heat": 5.0}, {"branch": 2, "at": "q = (1/9, 0, 1/3)", "equivalent_wavevectors": 6, "frequency_cm-1": 28, "speed_km_per_s": 2.5, "lifetime_ps": 27, "percent_of_heat": 3.8}, {"branch": 2, "at": "q = (0, 1/9, 1/3)", "equivalent_wavevectors": 6, "frequency_cm-1": 27, "speed_km_per_s": 2.5, "lifetime_ps": 23, "percent_of_heat": 3.1}, {"branch": 1, "at": "q = (1/9, 0, 1/3)", "equivalent_wavevectors": 6, "frequency_cm-1": 28, "speed_km_per_s": 2.5, "lifetime_ps": 20, "percent_of_heat": 2.9}], "heat_capacity_weighted_anharmonic_linewidth_percent_of_frequency": 4.3, "cubic_forces_at_classical_thermal_displacements_percent_of_harmonic": 21, "four_phonon_percent_of_heat_carrying_phonons_scattering": 8, "tunnelling_percent_of_conductivity": 12}, "structure": {"cell": {"a": 6.138, "c": 15.208}, "sites": [["Sr", "3a", 0.4454, 0, "2/3"], ["Cu", "6c", 0.0752, 0.4237, 0.5782], ["Ge", "3b", 0.2854, 0, "1/6"], ["S", "6c", 0.0371, 0.5277, 0.948], ["S", "6c", 0.1022, 0.7674, 0.5022]], "relaxed_in": "r²SCAN", "starting_structure": "a measured one from the Crystallography Open Database"}, "ground_state": {"method": "r²SCAN", "program": "our DFT code", "energy_above_hull_meV_per_atom": 0, "magnetic_order": "none"}, "notes_on_the_results": {"notes": ["The conductivity would be 7% higher without four-phonon scattering, and unchanged in the relaxation-time approximation.", "Our own correction for the longest sound waves, which phono3py's mesh samples poorly, gives 19% of the conductivity.", "Tunnelling isn't calculated again for the mean values without four-phonon scattering, with one isotope of each element and in grains, but is held at 0.21 W/(m K).", "By the fitted force constants, the lowest optical mode at Γ is 48 cm⁻¹, moving the atoms mostly perpendicular to c, with 39% of its kinetic energy on Cu, 24% on S (12% on S1 and 12% on S2), 22% on Sr and 14% on Ge; and the lowest mode of the waves that double the cell, at A, is 29 cm⁻¹, moving the atoms mostly perpendicular to c, with 32% of its kinetic energy on Cu, 29% on S (15% on S1 and 14% on S2), 23% on Sr and 17% on Ge. Under 40 cm⁻¹ the fit can be off by tens of cm⁻¹, and can hide a weak instability.", "At 300 K its phonons are strongly damped. Heat then also shifts their frequencies, which is left out, and can change the value by a third or more.", "A separate calculation of its harmonic spectrum, by frozen waves, found no imaginary mode at its own wavevectors.", "The remaining notes are on the crystal's structure and ground state.", "The crystal's relaxation began in space group P3_2 with 24 atoms in the primitive cell, and ended within 0.03 Å of the higher symmetry of space group P3_221.", "An estimate puts this formula's other structure higher. It rests on a stored DFT result in ABINIT's r²SCAN, shifted by a fit to the scale of our DFT code's r²SCAN. Only the shift depends on a structure that a learned potential relaxed."]}, "run_times": {"this_property": ["Drawing of randomly displaced supercells: 3 s on 4 vCPUs (AMD EPYC).", "Our DFT code, r²SCAN single point, 46 runs: from 11 s (72 atoms, 4 k-points) to 2.0 min (72 atoms, 2×2×2 k-mesh) on 16 vCPUs, summing to 20 min.", "Our DFT code, r²SCAN single point, 9 runs: from 3 s (120 atoms, 3 k-points) to 4 s (120 atoms, 6 k-points) on one H100 GPU, summing to 31 s.", "Our DFT code, r²SCAN single point, 7 runs: from 54 s (72 atoms, 3 k-points) to 96 s (72 atoms, 2×2×2 k-mesh) on 4 vCPUs, summing to 8.4 min.", "Our DFT code, r²SCAN DFPT permittivity and Born charges with their ground state (24 atoms, 36 k-points, further k-points of its own for the field's response): 90 s on 16 vCPUs (AMD EPYC).", "phono3py and FourPhonon, phonon Boltzmann transport with three-phonon scattering and randomly sampled four-phonon processes, after a fit of force constants to given forces (24 atoms, 243 three-phonon q-points): 4.3 min on 16 vCPUs (AMD EPYC).", "Together these used 7.5 vCPU-hours and 31 s of an H100."]}}